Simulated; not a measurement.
{"formula": "RbZrVF7", "space_group": "Cmcm", "property": "effective masses", "method": {"name": "r²SCAN+U without spin–orbit coupling or phonons, as the bare bands' conductivity masses, averaged over each edge's carriers at 300 K", "program": "The DFT code and BoltzTraP2 26.3.1"}, "notes": ["A carrier's mass is the harmonic mean over directions.", "The distance to the next band is the least at one k-point, among the states within 0.1 eV of the edge.", "The moments are held in their order, which a real crystal may have lost at 300 K. Another order, even of nearly the same energy, can halve or double a heavy mass.", "Values are capped at 50 mₑ. A heavier mass is only rough, and the interpolation's noise can make it far too light.", "These masses can depend strongly on the U, and with the same U two codes differed by a quarter in one of our tests. Real carriers in such a crystal may hop as small polarons, which are left out.", "Coordinates of k are in the reciprocal axes of the conventional cell.", "The remaining notes are on the crystal's structure and ground state.", "In our tests on five chlorides and bromides, the gap in r²SCAN with a U was up to 1.5 eV too narrow. We have tested no fluoride, whose gap may be several eV too narrow.", "r²SCAN+U can choose the wrong magnetic order, or give one to a crystal that really has none."], "caution": "Some of these results are doubtful; see the notes after them.", "structure": {"cell": {"a": 6.589, "b": 11.235, "c": 8.202}, "sites": [["Rb", "4a", 0, 0, 0], ["Zr", "4c", 0, 0.3153, 0.25], ["V", "4c", 0, 0.6819, 0.25], ["F", "4c", 0, 0.499, 0.25], ["F", "8f", 0, 0.3103, 0.4975], ["F", "8g", 0.184, 0.1611, 0.25], ["F", "8g", 0.1982, 0.8642, 0.25]], "relaxed_in": "r²SCAN+U (U = 1 eV on V)", "starting_structure": "a calculated one from the Open Quantum Materials Database"}, "values": {"electron_mass_mₑ": 48, "electron_masses_by_direction_mₑ": {"along b": 39, "along c": 43, "along a": "over 50"}, "electron_density_of_states_mass_mₑ": 20, "effective_density_of_conduction_states_at_300_K_per_cm3": 2.2e+21, "conduction_bottom_at": "zone-boundary point k = (0, 1, 0.5)", "distance_to_the_next_conduction_band_of_its_spin_eV": 0.01, "hole_mass_mₑ": 11, "hole_masses_by_direction_mₑ": {"along b": 4.9, "along a": 16, "along c": "over 50"}, "hole_density_of_states_mass_mₑ": 14, "effective_density_of_valence_states_at_300_K_per_cm3": 1.4e+21, "valence_top_at": "Γ", "distance_to_the_next_valence_band_of_its_spin_eV": 0.13}, "ground_state": {"method": "r²SCAN+U", "program": "dft", "energy_above_hull_meV_per_atom": 23, "magnetic_order": "antiferromagnetic"}, "notes_on_the_results": {"notes": ["Electrons, whose edge lies at the zone-boundary point k = (0, 1, 0.5): 38.8 mₑ along b, 43.4 along c and 70 along a, with a harmonic mean of 47.6. Their density-of-states mass, with all bands and valleys, is 19.8 mₑ. At the edge's own wavevector, the next band of its spin lies 0.08 eV higher. Among the states within 0.1 eV of the edge, that vertical distance falls to about 0.01 eV.", "Holes, whose edge lies at Γ: 4.87 mₑ along b, 16.1 along a and over 57000 along c, with a harmonic mean of 11.2. Their density-of-states mass, with all bands and valleys, is 14.5 mₑ. At the edge's own wavevector, the next band of its spin lies 0.28 eV lower. Among the states within 0.1 eV of the edge, that vertical distance falls to about 0.13 eV.", "HSE06 puts the conduction bottom at zone-boundary point k = (0, 1, 0), so the electrons' masses may differ from these.", "The remaining notes are on the crystal's structure and ground state.", "Another structure of this formula, one built by analogy with a form of KZrVF₇, in space group Pnna, lies 20 meV per atom below the crystal."], "on_the_method": {"known_error": "We have no test on magnets or on bands as narrow as its electrons' and holes', whose masses depend strongly on the functional and the U, and whose real carriers often hop as small polarons."}}, "run_times": {"this_property": ["r²SCAN+U single point with band energies, 5 runs (20 atoms, 144 k-points, spin-polarised): from 21 s (bands at 1 k-point) to 3.0 min (bands at 320 k-points) on 16 vCPUs (Intel Xeon), summing to 8.3 min.", "BoltzTraP2, band interpolation and Boltzmann transport (20 atoms, 14 bands, 149 irreducible k-points): 5 s on 4 vCPUs (AMD EPYC).", "Together these used 2.2 vCPU-hours."]}}